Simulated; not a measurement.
{"formula": "LaMg2Ag", "space_group": "Cmcm", "property": "orbital make-up of the electronic states", "method": {"name": "r²SCAN, with Löwdin's projections of the states", "program": "our DFT code", "known_error": "In our tests on 61 crystals, our DFT code and VASP agreed within 0.05 eV on a centre and 1 point on a share nine times in ten, but another choice of orbitals often changes a share by 10 to 60% of itself, and typically moves a centre by 0.1 eV, or by 0.3 for an early metal's d and 0.7 for a metal's p."}, "notes": ["Our DFT code projects the states on free atoms' orbitals, made orthogonal by Löwdin's method, and our own script averages over energy, so counts and shares are approximate.", "A shell's centre is the mean energy of the middle 80% of its filled states, over all its element's atoms, and its marks are the means around their 10% and 90% points. Its count includes its share of the bonds, so a formally empty shell has one too.", "Energies are from the Fermi level, and states are counted down to −12 eV, or −17 for La 5d. A shell may have gaps between its marks, so its centre is a mean and needn't be a level. Weight in a distant band can pull a mark far out, and the centre too.", "Densities of states are of both spins, and are converged to about 5%, except beside narrow peaks and in dips. Those at the Fermi level are averaged over about 0.1 eV, so beside a steep edge they take in its tail.", "The rest of the states lies in shells that aren't named, such as most elements' outer s, or in no orbital, as between the atoms. Most metals' empty p shells aren't projected on, so their neighbours' counts and shares take in part of that weight.", "The d shell of La is wide enough to take in part of the neighbours' states, so its weight in the filled states and at the Fermi level can be too high.", "The f shell of La is empty in the free atom, so its count is mixed in from other states, and its weight in the filled states and at the Fermi level depends much on the projection."], "values": {"filled_shells": {"La 5d": {"electrons_per_atom": 2.8, "centre_eV": -1.53, "lower_mark_eV": -4.4, "upper_mark_eV": -0.2}, "La 4f": {"electrons_per_atom": 0.1, "centre_eV": -1.19, "lower_mark_eV": -4.8, "upper_mark_eV": -0.2}, "Ag 4d": {"electrons_per_atom": 9.8, "centre_eV": -5.45, "lower_mark_eV": -5.6, "upper_mark_eV": -5.2}}, "states_at_the_fermi_level_per_eV_per_atom": 0.58, "mean_states_per_eV_per_atom_in_ranges_from_the_fermi_level": {"−1.5 to 0 eV": 0.55, "−0.3 to 0 eV": 0.54, "0 to 0.3 eV": 0.64, "0 to 1.5 eV": 0.88}, "shares_at_the_fermi_level_percent": {"La 5d": 56, "La 4f": 5, "Ag 4d": 1, "the rest": 38}, "states_at_the_fermi_level_per_eV_per_atom_of_its_element": {"La 5d": 1.31, "La 4f": 0.11, "Ag 4d": 0.028}}, "structure": {"cell": {"a": 4.671, "b": 10.604, "c": 8.183}, "sites": [["La", "4c", 0, 0.0591, 0.25], ["Mg", "8f", 0, 0.3514, 0.0558], ["Ag", "4c", 0, 0.7714, 0.25]], "relaxed_in": "r²SCAN", "starting_structure": "a calculated one from the Alexandria database"}, "ground_state": {"method": "r²SCAN", "program": "our DFT code", "energy_above_hull_meV_per_atom": 0, "magnetic_order": "none"}, "notes_on_the_results": {"notes": ["Within 1.5 eV of the Fermi level the density of states, per eV and atom and averaged over about 0.1 eV, is highest (1.52) at the upper end of that range. Within 1.5 eV of the Fermi level it is lowest (0.33) at +0.70 eV."]}, "run_times": {"this_property": ["Our DFT code, r²SCAN single point with density of states (8 atoms, 320 k-points, 1,800-point k-mesh for the density of states): 21 s on 16 vCPUs (AMD EPYC)."]}}